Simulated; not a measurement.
{"formula": "MgCd3O4", "space_group": "P-43m", "property": "Bader charges", "method": {"name": "r²SCAN, with Bader's analysis of the density", "program": "our DFT code", "known_error": "In our tests on over 100 crystals, our DFT code's and VASP's mean charges of an element differed by 0.01 e in the median, and by about 0.3 e at most, in perchlorates, where our DFT code's match a calculation with all the electrons."}, "notes": ["A Bader charge is not an oxidation state: in a salt it's usually smaller, and in an alloy it also counts how the atoms share the space.", "Our own script averages the atoms' charges, and gives any maximum of the density on a bond between two like atoms of a non-metal or metalloid to those atoms.", "The remaining notes are on the crystal's structure and ground state.", "The gap of an oxide of Zn, Cd, In or tetravalent Sn in r²SCAN is often half the real one."], "caution": "The crystal's structure or ground state is in some doubt; see the notes after the results.", "structure": {"cell": {"a": 4.938}, "sites": [["Mg", "1a", 0, 0, 0], ["Cd", "3c", 0, 0.5, 0.5], ["O", "4e", 0.2315, 0.2315, 0.2315]], "relaxed_in": "r²SCAN", "starting_structure": "a calculated one from the Alexandria database"}, "values": {"mean_charges_e": {"Mg": 1.74, "Cd": 1.18, "O": -1.32}, "mean_basin_volumes_Å3": {"Mg": 5.2, "Cd": 17.4, "O": 15.8}}, "ground_state": {"method": "r²SCAN", "program": "our DFT code", "energy_above_hull_meV_per_atom": 110, "magnetic_order": "none"}, "notes_on_the_results": {"notes": ["The remaining notes are on the crystal's structure and ground state.", "Another structure of this formula, one built by analogy with a form of CaCd₃O₄, in space group Cmmm, lies 49 meV per atom below the crystal."]}, "run_times": {"this_property": ["Our DFT code, r²SCAN single point with Bader charges (8 atoms, 500 k-points): 8 s on 4 vCPUs (AMD EPYC)."]}}